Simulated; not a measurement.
{"formula": "Na2YPuO4", "space_group": "P2/m", "property": "relaxed structure and formation energy", "method": {"name": "r²SCAN", "program": "dft", "known_error": "On compounds of Pa to Cm in our tests, with or without rVV10, it missed over 50 measured formation enthalpies by 0.07 to 0.08 eV per atom and 147 volumes by 2.2% on average."}, "notes": ["A learned potential took the relaxation's first steps, and DFT finished it. No distortion of lower symmetry was looked for, except any that an order of spins or orbitals brings, so the crystal may be unstable against one.", "The values with spin–orbit coupling rest on a further run, with no atom moved and the spins started along c. All the others leave it out. With Pa to Cm we haven't tested the coupling's effect on the formation energy against measurement, and it can differ much between functionals and between programs.", "The hull is built from a list of measured and predicted phases of these elements, in the same method. Most of those were relaxed by a learned potential and then loosely by DFT, which in a few left the potential's cell as it was.", "In our tests the cohesive energies of 22 transition metals missed by 0.4 eV per atom on average, and a compound carries its elements' errors in proportion.", "In our tests the cohesive energies of Th to Cm missed by up to 1 eV per atom.", "The density takes Pu's mass number as 244.", "A label such as Na1 counts that element's sites, in the structure's order.", "The formation energy is relative to bcc Na, hcp Y (ferromagnetic in r²SCAN, unlike the real metal; the moments lower that metal by about 40 meV per Y atom), distorted δ-Pu (not its usual form, antiferromagnetic in r²SCAN, unlike the real metal) and O₂ molecules.", "Our list of phases has no other structure of this formula, so none was compared.", "A partly filled 5f shell has several states in r²SCAN, and a calculation can end in one that is up to 0.1 eV per atom above the lowest, with another gap and another ranking of the magnetic orders.", "The moments on plutonium are the spins alone, without the orbital moment, which opposes the spin and is usually as large or larger. The real moments on plutonium, and their order, may be quite different, or they may vanish. With five 5f electrons plutonium's real moment is about 1 μB at most, and with six it is zero, so a larger spin here doesn't mean a larger real moment.", "Plutonium has no stable isotope, so this crystal is radioactive.", "Its gap is called direct or indirect in the zone of the magnetic cell, which is 4 times as large as the crystal's primitive cell and folds its bands. r²SCAN puts the filled 5f levels of plutonium too high and the empty ones too low, so the real gap may be much wider than r²SCAN's, as it was by 1.5 to 2 eV in our tests of three dioxides.", "With spin–orbit coupling a gap in r²SCAN is usually too narrow, so it needn't be nearer the real one than the gap without.", "r²SCAN can choose the wrong magnetic order, or give one to a crystal that really has none."], "caution": "Some of these results are doubtful; see the notes after them.", "values": {"formation_energy_eV_per_atom": -2.872, "energy_above_hull_meV_per_atom": 19, "cohesive_energy_eV_per_atom": 5.48, "band_gap_eV": 0.96, "gap_is_direct": false, "least_direct_gap_eV": 1.0, "density_g_per_cm3": 6.39, "volume_Å3_per_atom": 14.39, "magnetic_order": "antiferromagnetic", "kind_of_order_is_decided_in_this_method": true, "net_moment_μB_per_formula_unit": 0.0, "formation_energy_with_spin_orbit_eV_per_atom": -2.861, "band_gap_with_spin_orbit_eV": 0.79, "dimensions_of_bonding": 3, "is_polar": false, "nearest_neighbours_Å": {"Y–O": 2.3, "Pu–O": 2.36, "Na–O": 2.51}, "neighbours": {"Na1": "6 O (4 at 2.51 and 2 at 2.53 Å) [NaO₆ octahedron, angles 85 to 95°]", "Na2": "6 O (4 at 2.56 and 2 at 2.61 Å) [NaO₆ octahedron, angles 85 to 95°]", "Y": "6 O at 2.30 Å [YO₆ octahedron, angles 83 to 97°]", "Pu": "6 O (4 at 2.36 and 2 at 2.38 Å) [PuO₆ octahedron, angles 82 to 98°]", "O1": "2 Y at 2.30 Å, 1 Pu at 2.38 Å and 3 Na (1 at 2.53 and 2 at 2.56 Å)", "O2": "1 Y at 2.30 Å, 2 Pu at 2.36 Å and 3 Na (2 at 2.51 and 1 at 2.61 Å)"}, "shortest_distances_of_other_pairs_Å": {"Na–Y": 3.41, "Na–Pu": 3.41, "Na–Na": 3.45, "Y–Y": 3.45, "Pu–Pu": 3.45, "Y–Pu": 3.48}, "lowest_mixture_of_other_formulas": [{"formula": "NaPuO2", "space_group": "C2/c", "share_of_atoms": 0.5, "formation_energy_eV_per_atom": -2.731, "structure_is_from": "OQMD"}, {"formula": "NaYO2", "space_group": "C2/c", "share_of_atoms": 0.5, "formation_energy_eV_per_atom": -3.053, "structure_is_from": "the Materials Project"}], "energy_above_that_mixture_meV_per_atom": 19}, "structure": {"cell": {"a": 5.884, "b": 3.448, "c": 6.048, "beta": 110.29}, "sites": [["Na", "1a", 0, 0, 0], ["Na", "1f", 0, 0.5, 0.5], ["Y", "1e", 0.5, 0.5, 0], ["Pu", "1g", 0.5, 0, 0.5], ["O", "2m", 0.2852, 0, 0.7679], ["O", "2n", 0.2829, 0.5, 0.2504]], "relaxed_in": "r²SCAN", "before_relaxation": {"source": "a calculated one from the Alexandria database", "space_group": "P2/m", "cell": {"a": 5.956, "b": 3.481, "c": 6.023, "beta": 109.79}, "sites": [["Na", "1a", 0, 0, 0], ["Na", "1f", 0, 0.5, 0.5], ["Y", "1e", 0.5, 0.5, 0], ["Pu", "1g", 0.5, 0, 0.5], ["O", "2m", 0.2862, 0, 0.767], ["O", "2n", 0.2864, 0.5, 0.2589]]}}, "notes_on_the_results": {"notes": ["Through its 6 O, Na1 shares edges with 6 Na, 4 Y and 2 Pu, and corners with 6 Pu. Through its 6 O, Na2 shares edges with 6 Na, 2 Y and 4 Pu, and corners with 6 Y. Through its 6 O, Y shares edges with 6 Na, 2 Y and 4 Pu, and corners with 6 Na. Through its 6 O, Pu shares edges with 6 Na, 4 Y and 2 Pu, and corners with 6 Na.", "Its band edges weren't searched for again with spin–orbit coupling, so its gap with that may be too wide."]}, "run_times": {"relaxation_and_ground_state": ["The learned potential PET-OMat, first guess at the structure, which DFT may not use (8 atoms): 7 s on 4 vCPUs (Intel Xeon).", "r²SCAN single point, 18 runs (spin-polarised): from 16 s (8 atoms, 120 k-points, light settings) to 32 s (8 atoms, 80 k-points) on 4 vCPUs (Intel Xeon), summing to 7.1 min.", "r²SCAN single point, 9 runs (spin-polarised): from 18 s (16 atoms, 192 k-points) to 2.9 min (32 atoms, 90 k-points) on 16 vCPUs (Intel Xeon), summing to 7.8 min.", "r²SCAN relaxation, 2 runs (spin-polarised): 36 s (8 atoms, 144 k-points, 6 steps) and 7.5 min (32 atoms, 48 k-points, 7 steps) on 16 vCPUs (Intel Xeon).", "r²SCAN single point with band energies, 3 runs (32 atoms, spin-polarised): from 1.8 min (30 k-points, bands at 13 k-points) to 7.4 min (90 k-points, bands at 190 k-points) on 16 vCPUs (Intel Xeon), summing to 12 min.", "r²SCAN+SOC single point with band energies (32 atoms, 30 k-points, bands at 13 k-points): 15 min on 16 vCPUs (Intel Xeon).", "Together these used 12 vCPU-hours."]}}